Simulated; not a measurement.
{"material": "amorphous Zr₅₂B₂₇Ti₂₁", "family": "amorphous metals", "design": {"base": "Zr", "second": "B", "second_percent": 27, "third": "Ti", "third_percent": 21, "fourth": null, "fourth_percent": 0}, "nominal_atomic_percent": {"B": 27.0, "Ti": 21.0, "Zr": 52.0}, "method": "One cell of this glass, which learned potentials quenched from the melt and DFT then relaxed. One cell's values scatter about the glass's. So fast a quench leaves more disorder than a real glass has, and the composition may really crystallise or unmix. VASP then calculated the cells in r²SCAN at one k-point, without spin. A cell counts as relaxed if no force is over 0.15 eV/Å. For the moduli, our DFT code relaxed the atoms of this cell further, to a tolerance of 0.01 eV/Å, in r²SCAN at one k-point, at VASP's volume and with spin treated as in VASP. Atoms moved by up to 0.36 Å, so the moduli are of a slightly different structure from the other values'. Our DFT code then relaxed the atoms again under each of six strains, at ±1%. A cell gives no moduli if an atom then moves by over 0.15 Å. One k-point is coarse for a metal, so a finer mesh could move the moduli either way. The moduli are Voigt's averages, an upper bound. Neighbours are counted within the mean of their solid-angle shells (but within 0.4 Å of the sum of their covalent radii for a pair of B or P with B, Si, P or Ge), and their means are over the atoms. The mean bond length averages each kind of bond's median. The formation energy is from the elements' crystals and molecules, whose runs had their own cutoff and k-meshes, with no correction.", "check_against_measurements": {"summary": "Against measurements on amorphous metals, this method's mean error, and its root-mean-square error in a change, were: density 3% high and 9% (31 cases); Young's modulus 9% low and 17% (58 cases, and 2 with no value). Over amorphous materials of all sorts, they were 1% high and 2% for 50 bond lengths, and 1% high and 13% for 53 coordination numbers. No formation energy or thermal conductivity was compared. Magnetisations were compared almost only for alloys rich in Fe, Co and Ni. The spins start parallel, so a dilute alloy can keep a moment here and really be no ferromagnet, as Co₄₅Y₅₅ did, with 0.12 T. Moduli for which DFT relaxed the atoms under strain, as here, weren't compared with measurements. In those that were, a learned potential proposed how the atoms shift, which relaxes them less fully, and so gives stiffer values. So this record's method is probably further below measured moduli, on average, than that comparison shows.", "properties": {"density": {"bar": "missed, with an error in a change of 9%, against a bar of 5.5% and 80% for predicting no change", "least_change_taken_as_resolved": "10%"}, "Young's modulus": {"bar": "unchecked", "least_change_taken_as_resolved": "22%"}}}, "atoms_in_the_cell": {"B": 28, "Ti": 21, "Zr": 53}, "density_g_per_cm3": 5.788, "youngs_modulus_gpa": 93.15, "mean_coordination": 11.392, "mean_bond_length_angstrom": 2.876, "formation_energy_ev_per_atom": -0.186, "bulk_modulus_gpa": 111.7, "shear_modulus_gpa": 34.221, "failures": [], "structure_from_the_learned_potential": {"cubic_cell_side_angstrom": 12.103, "positions_angstrom": {"B": [[6.245, 3.159, 10.094], [4.383, 1.725, 6.144], [3.544, 6.877, 4.67], [5.961, 6.815, 6.528], [1.42, 11.78, 1.695], [6.527, 8.926, 11.301], [2.348, 5.679, 4.796], [5.241, 12.094, 2.192], [3.459, 7.188, 10.913], [3.592, 3.661, 0.979], [6.529, 4.695, 10.807], [5.564, 10.498, 1.88], [5.283, 6.651, 4.888], [0.706, 5.363, 11.051], [2.818, 8.521, 10.056], [3.981, 0.911, 7.651], [0.837, 1.246, 1.2], [0.179, 3.134, 4.333], [9.522, 9.839, 1.532], [0.944, 10.093, 1.481], [5.409, 9.694, 7.874], [0.094, 6.918, 7.795], [9.918, 2.101, 9.988], [4.704, 3.381, 5.729], [7.913, 11.56, 4.816], [1.662, 10.242, 6.897], [8.061, 4.035, 7.051], [11.874, 8.117, 4.279]], "Ti": [[9.57, 9.276, 8.888], [0.133, 2.171, 6.347], [10.815, 3.908, 11.418], [7.288, 8.7, 7.444], [2.465, 3.254, 5.055], [3.944, 5.554, 6.498], [8.914, 11.072, 6.765], [6.187, 5.319, 8.432], [1.775, 3.612, 2.427], [10.525, 5.06, 7.554], [5.937, 11.607, 12.026], [6.653, 10.252, 9.529], [0.947, 4.923, 6.647], [8.291, 6.273, 7.135], [11.588, 1.258, 11.391], [5.875, 10.85, 4.083], [11.734, 11.127, 6.499], [0.664, 10.218, 4.079], [11.431, 8.623, 2.165], [6.602, 4.811, 5.429], [6.878, 6.104, 2.84]], "Zr": [[4.121, 4.397, 10.401], [11.201, 9.811, 11.506], [4.253, 9.255, 11.942], [5.692, 6.503, 0.05], [0.572, 9.193, 8.841], [2.87, 11.932, 5.758], [1.637, 3.098, 11.566], [1.94, 7.725, 2.994], [5.916, 2.956, 0.407], [9.449, 7.585, 0.394], [9.516, 6.64, 3.492], [9.511, 1.971, 7.458], [11.05, 2.828, 2.125], [12.072, 3.33, 9.132], [10.569, 11.865, 9.255], [1.359, 0.431, 8.524], [4.811, 8.041, 2.872], [3.333, 1.204, 1.023], [11.004, 6.625, 9.934], [7.293, 1.84, 5.319], [7.604, 0.902, 9.579], [4.46, 1.181, 10.049], [11.057, 11.731, 1.725], [3.456, 10.498, 8.64], [4.34, 4.834, 3.357], [8.828, 1.83, 0.06], [1.757, 11.262, 11.444], [5.946, 11.744, 6.892], [7.797, 3.19, 2.866], [4.396, 8.882, 5.884], [8.515, 4.02, 9.561], [7.231, 8.89, 1.632], [1.574, 7.875, 6.091], [7.781, 12.036, 2.347], [10.153, 0.845, 4.523], [4.708, 1.701, 3.707], [10.567, 7.971, 6.323], [0.052, 5.589, 4.104], [1.138, 1.015, 3.652], [9.766, 3.956, 5.118], [11.799, 5.784, 1.107], [7.252, 8.189, 4.844], [4.924, 7.715, 9.025], [1.97, 6.258, 9.155], [2.893, 3.053, 7.827], [5.982, 2.719, 7.749], [2.726, 5.817, 0.656], [9.678, 9.981, 4.026], [8.58, 10.648, 11.564], [1.262, 8.061, 11.831], [3.24, 10.678, 2.636], [8.447, 4.938, 0.576], [7.834, 7.212, 10.082]]}}, "structure_relaxed_by_dft": {"cubic_cell_side_angstrom": 12.079, "positions_angstrom": {"B": [[6.228, 3.191, 10.055], [4.269, 1.729, 6.249], [3.529, 6.775, 4.581], [5.943, 6.77, 6.455], [1.393, 11.708, 1.82], [6.588, 8.733, 11.169], [2.285, 5.644, 4.765], [5.203, 11.936, 2.363], [3.572, 7.19, 10.873], [3.532, 3.659, 0.965], [6.528, 4.754, 10.735], [5.489, 10.389, 1.851], [5.233, 6.581, 4.813], [0.766, 5.428, 11.023], [2.857, 8.487, 10.026], [3.905, 0.894, 7.733], [0.854, 1.228, 1.234], [0.103, 3.132, 4.408], [9.419, 9.878, 1.516], [0.906, 10.048, 1.542], [5.406, 9.715, 7.768], [0.142, 6.935, 7.742], [9.953, 2.207, 9.989], [4.656, 3.355, 5.737], [7.937, 11.632, 4.861], [1.673, 10.276, 7.033], [8.09, 3.987, 7.004], [11.828, 8.169, 4.28]], "Ti": [[9.583, 9.33, 8.768], [0.25, 1.963, 6.441], [10.82, 3.963, 11.373], [7.263, 8.737, 7.227], [2.414, 3.196, 5.014], [3.89, 5.518, 6.45], [8.862, 11.197, 6.854], [6.116, 5.3, 8.393], [1.716, 3.647, 2.421], [10.448, 5.046, 7.524], [5.96, 11.856, 0.071], [6.739, 10.23, 9.417], [0.883, 4.889, 6.587], [8.239, 6.239, 7.102], [11.551, 1.292, 11.437], [5.997, 10.657, 4.12], [11.722, 11.064, 6.589], [0.507, 10.294, 3.936], [11.301, 8.629, 2.141], [6.57, 4.761, 5.383], [6.748, 5.997, 2.766]], "Zr": [[4.079, 4.446, 10.346], [11.209, 9.822, 11.44], [4.384, 9.351, 11.819], [5.675, 6.54, 12.032], [0.624, 9.149, 8.869], [2.825, 11.908, 5.812], [1.665, 3.063, 11.571], [1.873, 7.683, 2.96], [5.861, 3.072, 0.406], [9.391, 7.583, 0.288], [9.41, 6.538, 3.4], [9.615, 2.023, 7.457], [11.011, 2.797, 2.099], [0.038, 3.395, 9.116], [10.54, 11.899, 9.266], [1.444, 0.388, 8.646], [4.736, 7.965, 2.78], [3.343, 1.224, 1.264], [11.048, 6.661, 9.877], [7.398, 1.898, 5.337], [7.616, 0.932, 9.565], [4.484, 1.264, 10.117], [11.016, 11.716, 1.734], [3.529, 10.507, 8.669], [4.295, 4.689, 3.315], [8.755, 1.881, 0.059], [1.762, 11.275, 11.543], [5.906, 11.807, 6.886], [7.785, 3.068, 2.798], [4.403, 8.77, 5.833], [8.491, 4.07, 9.533], [7.212, 8.818, 1.614], [1.575, 7.914, 6.026], [7.754, 11.973, 2.372], [10.154, 0.8, 4.552], [4.834, 1.535, 3.898], [10.541, 7.872, 6.281], [0.014, 5.613, 4.051], [1.066, 1.031, 3.715], [9.782, 3.911, 5.065], [11.744, 5.797, 1.084], [7.239, 8.014, 4.705], [4.987, 7.74, 8.982], [2.039, 6.28, 9.081], [2.833, 3.083, 7.81], [5.982, 2.711, 7.706], [2.709, 5.804, 0.634], [9.567, 9.941, 4.073], [8.514, 10.632, 11.52], [1.347, 8.086, 11.821], [3.239, 10.565, 2.782], [8.428, 4.925, 0.582], [7.924, 7.154, 9.881]]}}, "run_times": ["tight r²SCAN relaxation in our DFT code, 6 runs (98 to 102 atoms): 37 to 120 s each on 16 vCPUs (AMD EPYC, Intel Xeon).", "r²SCAN relaxations in our DFT code at a strain of each sign, 17 runs (98 to 102 atoms): 48 to 234 s each on 16 vCPUs (AMD EPYC, Intel Xeon)."]}